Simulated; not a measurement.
{"material": "amorphous SiO₂/largely crystalline HfO₂ with an oxide layer of 75% Yb and 25% Be", "family": "dipole layers between amorphous silica and largely crystalline hafnia", "design": {"dopant": "Be", "codopant": "Yb", "share": 75}, "added_cations_1e14_per_cm2": {"Be": 1.81, "Yb": 5.44}, "method": "Learned potentials made this structure. NEP89 quenched the two films, and PET-MAD relaxed them, and then, with every mass set to 25 u, melted the middle of the stack at 5000 K, held it at 3200 K for 4.5 ps, cooled it to 1400 K in 9 ps and then to 100 K, and relaxed it. r²SCAN in VASP at 420 eV (PAW, Γ point, dipole correction) then relaxed it for up to 12 steps, towards 0.12 eV/Å. Atoms tagged 0 stayed where the potentials put them, and those tagged 2 moved as one body. A threshold shift is the vacuum step of a blank, which is the same stack with a layer of HfO₂, less this stack's. The learned potential is poor for open 4f shells, so it melted Lu in place of Yb, and only the DFT relaxation tells the two apart. There Yb is trivalent, with its 4f electrons held in the core, so their levels are left out of the gap. Our DFT code has no PAW file of Eu, Gd or Yb with 4f in the core, so VASP calculated these cells. The undoped ones are our DFT code's.", "check_against_measurements": "This method missed its check: for six elements, differences between mean shifts were 0.32 V off, where 0.25 was allowed and predicting no change gives 0.44. That supports a large change's direction, and not its size. The other quantities are unchecked. No measured shift was compared for Be. No measured shift was compared for Yb.", "limits": "There is no silicon channel, gate metal or fixed charge, and the layer was put at the interface by hand. The potentials have no explicit long-range electrostatics. PET-MAD's energies favour large dipoles more than r²SCAN's do, so it probably exaggerates differences between layers. The slab's free faces can set its gap. The melt's height is fixed by an assumed volume for each oxide, which the added thickness mostly repeats.", "note": "This is one small glass. Its step scatters from glass to glass by 0.6 to 1.2 V, depending on the layer, so only the mean of many is a prediction. A state's shares are of its weight inside VASP's PAW spheres, and another division would give other shares.", "zero_of_the_shifts": "The blank only adds HfO₂ to HfO₂, which should shift nothing, yet its vacuum step lies 0.26 ± 0.05 V from that of the stack with no layer, for an unknown cause. So the zero of these shifts is unsure by about that much, and those from the blank were mostly more negative than the measured ones.", "threshold_shift_of_all_cells_V": {"mean": -0.31, "standard_error": 0.082, "cells": 125, "mean_from_the_stack_with_no_layer": -0.051}, "r2SCAN": {"vacuum_step_hafnia_less_silica_eV": -1.115, "slab_gap_eV": 3.989, "highest_filled_state_shares": {"O": 0.93, "Si": 0.0, "Hf": 0.07, "Yb": 0.0, "Be": 0.0}, "lowest_empty_state_shares": {"O": 0.15, "Si": 0.01, "Hf": 0.23, "Yb": 0.61, "Be": 0.0}, "threshold_shift_V": 0.348, "largest_force_left_eV_per_angstrom": 0.3, "dopants": {"Be": {"effective_coordination_number": 3.59, "oxygen_bond_angstrom": 1.646, "share_of_its_oxygens_on_Si": 0.38, "share_of_its_oxygens_on_Hf": 0.88}, "Yb": {"effective_coordination_number": 4.5, "oxygen_bond_angstrom": 2.158, "share_of_its_oxygens_on_Si": 0.41, "share_of_its_oxygens_on_Hf": 0.64}}, "Si_O_Si_bridges": 41, "oxygens_on_one_Si": 14, "O_O_bonds": 0}, "structure_from_the_learned_potentials": {"cell_angstrom": [10.5, 10.5, 29.0], "elements": "O Si Si O O Si Si O O Si O O O O O O Si Si O O O O O Si O O O O O Si O O Si Si Si O O O O O Si O Si O O Si O Si O O O O O O Si Si Si O Si O Si O O O O O Si Si Si O O O O O Hf O O O O O Hf O Hf O Hf O O O O Hf O O O O O Hf O Hf Hf O Hf O O Hf Hf O O O O Hf O O Hf O O Hf Hf O Hf Hf O Hf Hf O O O Hf O O O O Hf O Hf O O Hf Hf O O O O O O O O Yb Yb O O Be O O Yb Yb O O Yb O Yb O O Be", "tags": "1000100101101101111100110000111110100111001011001001100111001011001001112222122121212212112222211222212112121122122112121111112121122112221111111111111111111111111", "positions_angstrom": [[1.032, 1.887, 10.403], [0.858, 0.258, 6.608], [0.683, 7.931, 6.26], [0.767, 7.976, 7.891], [1.371, 5.6, 15.966], [5.648, 7.048, 6.515], [1.409, 3.101, 6.673], [4.815, 5.194, 12.534], [6.904, 7.275, 5.463], [3.803, 1.002, 11.419], [0.043, 9.436, 12.107], [8.52, 2.298, 8.136], [6.846, 1.605, 10.084], [3.709, 2.324, 12.288], [2.857, 6.079, 7.98], [5.253, 0.242, 11.561], [0.802, 5.442, 11.694], [5.704, 2.895, 15.885], [8.541, 7.951, 11.011], [1.82, 8.79, 10.246], [10.346, 3.455, 6.415], [1.143, 9.414, 5.726], [2.636, 0.018, 11.965], [9.27, 9.365, 11.053], [4.306, 6.373, 5.859], [8.108, 4.556, 6.914], [7.948, 8.412, 7.547], [8.141, 2.042, 5.663], [8.028, 10.332, 11.48], [7.825, 2.725, 9.52], [8.885, 8.777, 16.996], [1.664, 6.018, 10.432], [5.361, 6.306, 11.499], [8.178, 8.204, 5.927], [6.62, 0.14, 10.701], [1.36, 10.481, 8.131], [1.685, 6.778, 5.732], [3.484, 1.415, 9.854], [6.404, 9.51, 9.548], [2.168, 8.244, 12.989], [8.206, 0.493, 6.216], [6.148, 6.028, 7.663], [8.868, 7.519, 18.044], [6.993, 0.261, 7.311], [1.543, 5.713, 13.119], [1.69, 9.233, 11.82], [1.627, 2.932, 8.26], [8.802, 3.104, 6.739], [9.937, 9.616, 9.601], [5.395, 8.51, 7.244], [6.852, 3.969, 9.165], [6.575, 4.15, 15.502], [4.396, 6.222, 10.146], [9.749, 0.4, 6.73], [2.838, 5.842, 6.386], [2.33, 2.544, 9.639], [8.411, 6.385, 10.733], [6.954, 5.925, 11.25], [6.639, 9.308, 7.98], [1.596, 1.596, 6.04], [10.375, 2.596, 11.291], [2.412, 4.269, 6.1], [5.27, 7.759, 12.154], [0.801, 3.833, 11.812], [9.667, 7.594, 5.737], [8.064, 9.692, 5.222], [3.015, 5.591, 9.571], [0.899, 9.18, 8.982], [7.376, 5.182, 8.232], [8.456, 6.005, 9.148], [9.855, 1.734, 12.503], [3.06, 3.987, 9.953], [4.463, 6.568, 21.967], [4.133, 8.317, 23.778], [2.984, 10.068, 23.352], [6.942, 4.818, 23.732], [10.457, 3.049, 15.569], [9.386, 8.32, 23.775], [6.984, 10.071, 21.772], [3.524, 2.509, 19.24], [0.321, 1.318, 22.246], [6.09, 1.263, 15.522], [5.577, 4.817, 22.254], [5.75, 8.41, 20.114], [2.987, 3.067, 23.35], [1.69, 4.823, 23.728], [0.955, 2.878, 17.905], [6.99, 6.562, 21.77], [2.531, 8.027, 15.563], [7.198, 10.05, 19.722], [4.46, 3.068, 21.959], [4.459, 10.07, 21.968], [9.712, 6.571, 21.962], [1.688, 1.318, 23.718], [9.385, 4.823, 23.778], [2.231, 10.045, 15.796], [5.836, 4.903, 20.1], [8.24, 6.568, 23.355], [5.575, 1.32, 22.257], [9.383, 1.314, 23.774], [8.239, 3.069, 23.36], [0.732, 10.33, 17.511], [1.735, 3.072, 21.766], [1.689, 3.246, 19.741], [3.274, 6.412, 16.702], [6.991, 3.068, 21.774], [5.041, 6.21, 18.016], [9.711, 3.072, 21.97], [9.138, 6.097, 15.272], [9.627, 1.898, 17.737], [9.705, 10.068, 21.957], [6.944, 8.317, 23.724], [10.001, 4.861, 16.485], [1.735, 10.065, 21.765], [1.739, 6.567, 21.766], [4.544, 4.269, 18.692], [6.466, 6.714, 19.475], [4.13, 1.322, 23.778], [7.144, 10.054, 16.176], [2.987, 6.567, 23.353], [0.374, 4.758, 20.114], [4.566, 0.938, 18.497], [1.33, 6.509, 19.593], [5.499, 2.752, 17.524], [3.436, 4.415, 16.972], [2.842, 4.976, 19.584], [0.326, 4.822, 22.251], [6.149, 10.07, 17.87], [1.692, 8.32, 23.722], [0.674, 1.372, 20.05], [0.574, 8.341, 20.108], [8.238, 10.067, 23.354], [6.941, 1.322, 23.733], [1.381, 10.072, 19.503], [6.581, 8.519, 15.179], [4.132, 4.814, 23.773], [0.325, 8.321, 22.247], [5.573, 8.319, 22.254], [8.83, 3.63, 17.642], [5.817, 1.014, 20.065], [3.992, 10.16, 14.713], [4.667, 6.514, 15.215], [4.259, 2.787, 14.995], [8.974, 0.642, 16.133], [8.605, 0.702, 18.951], [1.742, 1.216, 14.798], [3.381, 4.049, 13.215], [4.318, 8.212, 13.918], [9.062, 3.132, 10.488], [0.288, 9.452, 15.133], [4.41, 1.047, 15.225], [3.239, 10.127, 19.101], [7.591, 6.549, 17.663], [6.798, 6.274, 15.635], [0.798, 7.236, 14.499], [3.449, 1.026, 16.712], [8.239, 8.102, 19.442], [10.236, 1.196, 14.385], [10.182, 6.558, 18.088], [2.189, 2.863, 16.163], [2.444, 7.356, 18.25], [9.735, 5.855, 11.554], [10.049, 9.746, 16.509]]}, "structure_after_r2SCAN": {"cell_angstrom": [10.5, 10.5, 29.0], "elements": "O Si Si O O Si Si O O Si O O O O O O Si Si O O O O O Si O O O O O Si O O Si Si Si O O O O O Si O Si O O Si O Si O O O O O O Si Si Si O Si O Si O O O O O Si Si Si O O O O O Hf O O O O O Hf O Hf O Hf O O O O Hf O O O O O Hf O Hf Hf O Hf O O Hf Hf O O O O Hf O O Hf O O Hf Hf O Hf Hf O Hf Hf O O O Hf O O O O Hf O Hf O O Hf Hf O O O O O O O O Yb Yb O O Be O O Yb Yb O O Yb O Yb O O Be", "tags": "1000100101101101111100110000111110100111001011001001100111001011001001112222122121212212112222211222212112121122122112121111112121122112221111111111111111111111111", "positions_angstrom": [[1.085, 1.974, 10.453], [0.858, 0.258, 6.608], [0.683, 7.931, 6.26], [0.767, 7.976, 7.891], [1.019, 6.146, 16.059], [5.648, 7.048, 6.515], [1.409, 3.101, 6.673], [4.608, 5.256, 12.567], [6.904, 7.275, 5.463], [3.835, 1.041, 11.4], [0.05, 9.342, 12.118], [8.52, 2.298, 8.136], [6.895, 1.6, 10.109], [3.813, 2.337, 12.31], [2.857, 6.079, 7.98], [5.255, 0.229, 11.547], [0.594, 5.521, 11.728], [5.369, 3.299, 15.935], [8.531, 7.934, 11.044], [1.834, 8.788, 10.24], [10.346, 3.455, 6.415], [1.143, 9.414, 5.726], [2.612, 0.093, 11.886], [9.269, 9.342, 11.074], [4.306, 6.373, 5.859], [8.108, 4.556, 6.914], [7.948, 8.412, 7.547], [8.141, 2.042, 5.663], [8.026, 10.305, 11.514], [7.846, 2.736, 9.528], [8.536, 9.171, 17.036], [1.473, 6.021, 10.421], [5.184, 6.415, 11.605], [8.178, 8.204, 5.927], [6.641, 0.135, 10.712], [1.36, 10.481, 8.131], [1.685, 6.778, 5.732], [3.537, 1.507, 9.842], [6.429, 9.512, 9.552], [2.208, 8.387, 13.033], [8.206, 0.493, 6.216], [6.148, 6.028, 7.663], [8.431, 7.9, 18.068], [6.993, 0.261, 7.311], [1.172, 6.004, 13.145], [1.702, 9.274, 11.802], [1.627, 2.932, 8.26], [8.802, 3.104, 6.739], [9.943, 9.612, 9.626], [5.395, 8.51, 7.244], [6.852, 3.969, 9.165], [6.256, 4.542, 15.549], [4.19, 6.415, 10.26], [9.749, 0.4, 6.73], [2.838, 5.842, 6.386], [2.354, 2.609, 9.64], [8.251, 6.394, 10.744], [6.751, 6.027, 11.205], [6.639, 9.308, 7.98], [1.596, 1.596, 6.04], [10.397, 2.644, 11.317], [2.412, 4.269, 6.1], [5.198, 7.813, 12.386], [0.803, 3.898, 11.924], [9.667, 7.594, 5.737], [8.064, 9.692, 5.222], [2.891, 5.688, 9.609], [0.899, 9.18, 8.982], [7.376, 5.182, 8.232], [8.391, 6.043, 9.16], [9.846, 1.731, 12.477], [3.012, 4.077, 10.006], [3.97, 6.943, 21.987], [3.64, 8.692, 23.798], [2.491, 10.443, 23.372], [6.449, 5.193, 23.751], [10.333, 3.652, 15.346], [8.893, 8.696, 23.795], [6.491, 10.446, 21.792], [3.12, 2.936, 19.285], [-0.172, 1.693, 22.265], [5.787, 1.677, 15.604], [5.084, 5.192, 22.273], [5.289, 8.776, 20.161], [2.494, 3.442, 23.369], [1.196, 5.198, 23.748], [0.645, 3.269, 17.889], [6.497, 6.937, 21.79], [2.279, 8.488, 15.626], [6.694, 10.391, 19.771], [3.967, 3.443, 21.979], [3.966, 10.446, 21.987], [9.219, 6.946, 21.982], [1.195, 1.693, 23.738], [8.892, 5.198, 23.798], [1.935, 10.478, 15.816], [5.388, 5.279, 20.14], [7.747, 6.943, 23.375], [5.082, 1.695, 22.276], [8.89, 1.689, 23.793], [7.746, 3.444, 23.38], [0.339, 10.761, 17.594], [1.242, 3.447, 21.785], [1.273, 3.649, 19.758], [2.936, 6.883, 16.785], [6.498, 3.444, 21.794], [4.558, 6.663, 18.17], [9.218, 3.447, 21.99], [8.751, 6.42, 15.32], [9.348, 2.128, 17.984], [9.212, 10.443, 21.977], [6.451, 8.693, 23.744], [9.7, 5.214, 16.482], [1.242, 10.44, 21.785], [1.246, 6.942, 21.785], [4.104, 4.689, 18.719], [6.018, 7.089, 19.518], [3.636, 1.698, 23.798], [6.846, 10.497, 16.279], [2.494, 6.942, 23.373], [-0.066, 5.119, 20.15], [4.155, 1.37, 18.538], [0.858, 6.898, 19.604], [5.09, 3.186, 17.565], [3.113, 4.882, 16.956], [2.366, 5.373, 19.554], [-0.167, 5.197, 22.271], [5.725, 10.487, 17.9], [1.199, 8.695, 23.742], [0.163, 1.757, 19.987], [0.115, 8.722, 20.148], [7.746, 10.442, 23.374], [6.448, 1.697, 23.753], [0.976, 10.424, 19.558], [6.292, 9.025, 15.21], [3.639, 5.189, 23.792], [-0.168, 8.697, 22.267], [5.08, 8.694, 22.273], [8.613, 3.854, 17.568], [5.359, 1.392, 20.121], [3.664, 10.592, 14.715], [4.414, 6.992, 15.376], [3.942, 3.151, 15.009], [8.7, 1.064, 16.24], [8.132, 1.012, 19.039], [1.432, 1.65, 14.832], [3.114, 4.056, 13.031], [4.202, 8.619, 14.035], [9.106, 3.158, 10.465], [0.014, 9.865, 15.183], [4.113, 1.442, 15.257], [2.819, 10.583, 19.154], [7.136, 6.95, 17.669], [6.534, 6.646, 15.602], [0.641, 7.636, 14.473], [3.112, 1.424, 16.749], [7.767, 8.49, 19.454], [9.933, 1.719, 14.481], [9.724, 6.913, 18.162], [1.893, 3.31, 16.18], [1.988, 7.8, 18.317], [9.498, 5.713, 11.547], [9.729, 10.138, 16.537]]}, "run_times": ["melt and quench of 2 cells with the learned potential PET-MAD, 64 runs (163 atoms): 3,358 to 9,322 s each on 4 vCPUs (AMD EPYC).", "r²SCAN relaxation in VASP, 128 runs (163 atoms): 1,114 to 22,033 s each on 16 vCPUs (AMD EPYC, Intel Xeon).", "HSE06 single point in VASP, 4 runs (163 atoms): 1,211 to 2,397 s each on 16 vCPUs (AMD EPYC, Intel Xeon)."]}